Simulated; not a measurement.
{"formula": "C16H28N2O10PtS4", "space_group": "P-1", "property": "orbital make-up of the electronic states", "method": {"name": "r²SCAN+rVV10, with Löwdin's projections of the states", "program": "our DFT code", "known_error": "In our tests on 61 crystals, our DFT code and VASP agreed within 0.05 eV on a centre and 1 point on a share nine times in ten, but another choice of orbitals often changes a share by 10 to 60% of itself, and typically moves a centre by 0.1 eV, or by 0.3 for an early metal's d and 0.7 for a metal's p."}, "notes": ["Our DFT code projects the states on free atoms' orbitals, made orthogonal by Löwdin's method, and our own script averages over energy, so counts and shares are approximate.", "A shell's centre is the mean energy of the middle 80% of its filled states, over all its element's atoms, and its marks are the means around their 10% and 90% points. Its count includes its share of the bonds, so a formally empty shell has one too.", "Energies are from the valence-band top, and states are counted down to −12 eV. A shell may have gaps between its marks, so its centre is a mean and needn't be a level. Weight in a distant band can pull a mark far out, and the centre too.", "The shares of the highest filled and the lowest empty state are means over any states that are degenerate with them. Those within 0.3 eV can differ, since a flatter band nearby can outweigh that state.", "The rest of the states lies in shells that aren't named, such as most elements' outer s, or in no orbital, as between the atoms. Most metals' empty p shells aren't projected on, so their neighbours' counts and shares take in part of that weight.", "These states are calculated without spin–orbit coupling, which would split Pt 5d.", "The remaining notes are on the crystal's structure and ground state.", "With spin–orbit coupling a gap in r²SCAN+rVV10 is usually too narrow, so it needn't be nearer the real one than the gap without."], "caution": "Some of these results are doubtful; see the notes after them.", "structure": {"cell": {"a": 6.114, "b": 8.314, "c": 12.527, "alpha": 103.74, "beta": 95.8, "gamma": 108.72}, "sites": [["N", "2i", 0.2689, 0.367, 0.817], ["H", "2i", -0.0125, 0.3425, 0.3591], ["H", "2i", -0.018, 0.0557, 0.6707], ["H", "2i", 0.0051, 0.44, 0.7461], ["H", "2i", 0.0894, 0.7202, 0.1804], ["H", "2i", 0.0951, 0.1354, 0.4961], ["H", "2i", 0.11, 0.3534, 0.5566], ["H", "2i", 0.218, 0.8638, 0.388], ["H", "2i", 0.2178, 0.8278, 0.7215], ["H", "2i", 0.2934, 0.2597, 0.8377], ["H", "2i", 0.309, 0.4664, 0.8924], ["H", "2i", 0.3491, 0.7411, 0.5783], ["H", "2i", 0.3837, 0.5416, 0.2064], ["H", "2i", 0.4049, 0.1657, 0.6496], ["H", "2i", 0.428, 0.5497, 0.7328], ["Pt", "1a", 0, 0, 0], ["C", "2i", 0.0348, 0.8259, 0.3478], ["C", "2i", 0.021, 0.3196, 0.7607], ["C", "2i", 0.1316, 0.2368, 0.5755], ["C", "2i", 0.3127, 0.7604, 0.0262], ["C", "2i", 0.3865, 0.2861, 0.6347], ["C", "2i", 0.4339, 0.9304, 0.1234], ["C", "2i", 0.4394, 0.6551, 0.4382], ["C", "2i", 0.4416, 0.428, 0.7458], ["O", "2i", 0.1821, 0.7155, 0.6643], ["O", "2i", 0.2832, 0.5091, 0.4116], ["O", "2i", 0.4023, 0.6456, 0.0149], ["O", "2i", 0.3851, 0.0578, 0.8159], ["O", "2i", 0.4724, 0.7795, 0.5317], ["S", "2i", 0.0548, 0.7345, 0.9436], ["S", "2i", 0.3103, 0.0901, 0.1463]], "relaxed_in": "r²SCAN+rVV10", "starting_structure": "a measured one from the Crystallography Open Database"}, "values": {"filled_shells": {"N 2p": {"electrons_per_atom": 3.3, "centre_eV": -7.67, "lower_mark_eV": -10.4, "upper_mark_eV": -4.2}, "H 1s": {"electrons_per_atom": 0.6, "centre_eV": -6.16, "lower_mark_eV": -10.0, "upper_mark_eV": -3.3}, "Pt 5d": {"electrons_per_atom": 8.7, "centre_eV": -2.13, "lower_mark_eV": -5.3, "upper_mark_eV": -0.2}, "C 2p": {"electrons_per_atom": 2.5, "centre_eV": -5.77, "lower_mark_eV": -9.4, "upper_mark_eV": -3.1}, "O 2p": {"electrons_per_atom": 4.7, "centre_eV": -4.64, "lower_mark_eV": -8.6, "upper_mark_eV": -1.7}, "S 3p": {"electrons_per_atom": 4.2, "centre_eV": -2.9, "lower_mark_eV": -7.0, "upper_mark_eV": -0.7}}, "shares_within_0.3_eV_of_the_valence_band_top_percent": {"Pt 5d": 42, "S 3p": 39, "O 2p": 12, "C 2p": 5, "the rest": 2}, "shares_within_0.3_eV_of_the_conduction_band_bottom_percent": {"C 2p": 40, "O 2p": 30, "S 3p": 21, "H 1s": 1, "the rest": 8}, "shares_of_the_highest_filled_state_percent": {"S 3p": 45, "Pt 5d": 42, "O 2p": 8, "C 2p": 4, "the rest": 1}, "shares_of_the_lowest_empty_state_percent": {"C 2p": 41, "O 2p": 29, "S 3p": 20, "H 1s": 1, "the rest": 9}}, "ground_state": {"method": "r²SCAN+rVV10", "program": "our DFT code", "energy_above_hull_meV_per_atom": 131, "magnetic_order": "none"}, "notes_on_the_results": {"notes": ["What a shell has below the lowest energy that is counted, as in the 2s bands of N, O and F, is left out, so its count can be short. That limit may run through a band here, so the marks and centres of N 2p may depend on it.", "The remaining notes are on the crystal's structure and ground state.", "Its volume ends 5% smaller than in the measured structure from which it began. The calculation leaves out thermal and zero-point expansion.", "In our tests on crystals of molecules, so narrow a gap in r²SCAN+rVV10 was typically 25 to 40% narrower than HSE06's."]}, "run_times": {"this_property": ["Our DFT code, r²SCAN+rVV10 single point with density of states (61 atoms, 60 k-points, 400-point k-mesh for the density of states): 2.3 min on 16 vCPUs (AMD EPYC)."]}}